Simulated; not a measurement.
{"step": "CoCp(CO)2* → Co(CO)2* + (Cp)*", "covered_by": "Cl*, 12 in the cell, or 8.1 a nm²", "abbreviations": {"Cp": "cyclopentadienyl, C5H5"}, "face": "CoSi₂(111)", "about": "Part of a network of reactions for the thermal atomic layer deposition of CoSi2 on itself. The slab was cut from the crystal at rev-vdW-DF2's lattice (a = 5.349 Å), and is 10.7 Å thick, with its lowest 50% of atoms held and Si outermost. In rev-vdW-DF2 it had the lowest surface energy of 18 endings of 9 low-index faces that aren't polar, each in its smallest cell, at chemical potentials midway between those of the film's equilibria with its two neighbouring solids. In rev-vdW-DF2's tests of this slab with Cl, CO and an adatom, a finer k-mesh than the energies' moved an energy of adsorption by up to 0.02 eV (1.6%), a wider cell (where the site was the same) by 0.01 eV (1.2%), and more held layers by 0.09 eV (7.5%), where the percentages are of those energies' mean size.", "method": "Plane-wave PAW DFT in our DFT code. rev-vdW-DF2 made the structures and vibrations, from starts that learned potentials proposed, and r²SCAN+rVV10, optB88-vdW and RPBE are single points on those structures. optB88-vdW is close kin to rev-vdW-DF2, so their agreement shows little. RPBE has no dispersion, so it binds large fragments too weakly, to the slab and to each other. A star marks what is adsorbed. Energies are electronic, with no zero-point energy unless they say so. PET-MAD ran with D3 dispersion. The slab is Co48Si96, with its lowest 72 atoms held, in a cell of 1.49 nm² by 32.5 Å, with a dipole correction. Its k-mesh is 2×2 shifted for structures and 3×3 shifted for energies, which are extrapolated from a Gaussian smearing of 0.2 eV. Each energy had a search for lower electronic states. rev-vdW-DF2's also tested for a magnet, and the other methods have spin only where it found one. In a bond or a structure the slab's atoms are marked (s) and the layer's (l), and z is from the slab's highest atom under the layer alone. Atoms count as bonded within 1.22 times the sum of their covalent radii plus 0.1 Å, and hollows of different stacking aren't told apart. Wavenumbers are with the slab held still, so by the reduced mass the stretch of a bond to one of its atoms is too low, by up to about half where that atom is much the lighter. The layer is held still too, so the stretch of a heavy atom's bond to one of its light atoms can be several times too low. The layer's copies are spectators, and whatever the equation names is added to them. Every structure has that same count, which stay whole on the slab but are arranged anew, and its energy is taken against the layer alone, as its own search arranged it, which needn't be the lowest way. What is added can squeeze the spectators into the rest of a small cell, which can cost more than on a wide face at this coverage. Only a metal atom that is added, bare or in a complex, may bond to spectators, and not if one of its ligands is their like. Any other bond to one counts as another species, and so as another step. Whether such a layer would form, or last at a process's temperature, isn't tested here. Each reactant and product is at its lowest found, in a cell of its own with the whole layer. But CoCp(CO)2* was sought by landing the free molecule, so a lower form may lie behind a barrier. A path may pass through such a form, and the values still count from the given one.", "the_layer_alone_in_rev-vdW-DF2": {"copies_by_their_bonds": {"Cl to 1 Si": 12}, "it_rebuilds_the_face": "It moves atoms of the slab by up to about 0.9 Å."}, "search": "The learned potential PET-MAD began 32 scans, tried tops in 96 further arrangements of the spectators, and refined the lowest. DFT tried 1 of its lowest paths, and a lower one may exist. Moves between sites, of the spectators too, are taken to be faster than the step.", "known_errors": ["Against 15 barriers of small molecules on Ru, Rh, Ir and NiAl, derived from measurements (three are those of functionals that match molecular beams, one of them RPBE), the mean absolute error was 0.41 eV (46% of the mean size) in rev-vdW-DF2, 0.50 (55%) in r²SCAN+rVV10, 0.35 (39%) in optB88-vdW and 0.16 (18%) in RPBE. On average rev-vdW-DF2 put the 7 from the gas 0.56 eV (77%) too low, the 5 splittings on the surface 0.29 eV (31%) too low and the 3 recombinations 0.28 eV (22%) too high. In rev-vdW-DF2, 29 differences between them of over 0.2 eV (0.87 on average) were 58% off, and 86% had the right sign. So rev-vdW-DF2 missed our pass mark (0.2 eV and 25%, with differences under 50% off and 85% right in sign). RPBE met it. Trends between faces are barely tested. No measured case had a halogen, a precursor or a large ligand, or was on Mo or a silicide.", "In all 26 whole reactions that were checked against tabulated enthalpies (of metal halides, carbonyls and RuO₄), all four methods put the way from the gaseous precursor to the film too far uphill, by a mean 1.6 to 1.9 eV a molecule (47% to 57% of the mean size). Their spread doesn't show this error, and how it's shared among the steps is unknown.", "That check is of clean faces. Among spectators only two values were checked, water's binding among O on Ru and CO's barrier to burning among O on Rh (with 0.44 of a layer, against the measured 0.5), and the mean absolute error was 0.18 eV (20% of the mean size) in rev-vdW-DF2, 0.33 (37%) in r²SCAN+rVV10, 0.18 (21%) in optB88-vdW and 0.27 (30%) in RPBE. These are too few for a pass.", "A lower arrangement may exist. A fragment that is no step's reactant has seldom had such a start.", "Of 161 random states and tops on covered faces, a search twice as long from another seed found one lower by over 0.1 eV for 29 (18%), by 1.12 eV at most, and only a higher one for 25. It found one for 1 of the 2 that had none.", "In 14 random cases with no spin in the narrower cells, VASP's r²SCAN+rVV10 gave the saddles' heights over their two ends within 0.008 eV of this program's on average (1.0% of their mean size), and 0.04 eV at worst."], "outcome": "On the lowest proposed path DFT couldn't converge this step's saddle, so the barrier is only an estimate, which may be too high or too low. The top is no stationary point: DFT relaxed it with its reacting coordinates held where PET-MAD's path was highest, and with springs on any other bond within the adsorbate that was about to part. Its distances from the slab were held too, as a first relaxation slid away from that point or was otherwise unsound. ", "top_above_the_reactants_eV": {"clean": {"rev-vdW-DF2": 0.69, "r²SCAN+rVV10": 0.84, "optB88-vdW": 0.72, "RPBE": 0.81}}, "top_above_the_free_molecule_eV": {"clean": {"rev-vdW-DF2": -0.64, "r²SCAN+rVV10": -0.79, "optB88-vdW": -0.6, "RPBE": 0.86}}, "in_rev-vdW-DF2": {"apart": {"CoCp(CO)2*": "it lies clear of the slab"}, "at_the_top": {"bonds_to_the_slab_Å": "none, and the nearest contact is 3.98 Å", "own_bonds_Å": {"C2–C4": 1.43, "C4–C6": 1.44, "C6–C8": 1.39, "C2–C10": 1.39, "C8–C10": 1.45, "Co1–C12": 1.76, "C12–O13": 1.15, "Co1–C14": 1.76, "C14–O15": 1.15}, "bader_charge_e": 0.67, "bader_charges_e": {"Co1": 0.8, "C2": -0.05, "C4": -0.07, "C6": -0.05, "C8": -0.04, "C10": -0.04, "C12": 1.02, "O13": -1.08, "C14": 1.02, "O15": -1.08}, "work_function_eV": {"the_layer_alone": 5.96, "with_it": 5.36}, "moment_of_the_cell_μB": 0.77, "wavenumbers_cm-1": "72i 16 40 51 52 58 85 86 100 108 115 121 151 315 385 425 466 491 538 544 581 692 694 723 765 778 860 877 953 969 1001 1038 1119 1227 1256 1278 1387 1463 2022 2046 3122 3127 3139 3144 3155", "to_the_nearest_spectators_Å": ["Co1–Cl(l) 2.37", "Co1–Cl(l) 2.37", "Co1–Cl(l) 2.49"]}}, "notes": ["CoCp(CO)2* is bound differently on the clean face (Co to 1 Co and 1 Si; C to 1 Co), so the two faces' values are of unlike states.", "In RPBE the reactant lies above the free molecule at this structure, so barriers and rates from that state mean little there."], "doubts": ["Some of these results are doubtful; see the notes after them."], "notes_on_the_results": {"doubts": ["CoCp(CO)2*, with the layer, moves an atom of the slab by about 0.95 Å, so it doesn't simply lie on the face as that was cut.", "The top, with the layer, moves an atom of the slab by about 0.94 Å, so it doesn't simply lie on the face as that was cut."]}, "run_times": ["a search for a fragment's layers with the learned potential PET-MAD (168 atoms): 7,749 s on 16 vCPUs (AMD EPYC).", "anneals by molecular dynamics, and relaxations with a learned potential, and not DFT (156 atoms): 83 s on one shared H100.", "relaxations with a learned potential, and not DFT (156 atoms): 1 s on one shared H100.", "rev-vdW-DF2 relaxation of a slab in our DFT code, 4 runs (156 atoms): 94 to 248 s each on 16 vCPUs (AMD EPYC, Intel Xeon).", "rev-vdW-DF2 single point on a slab in our DFT code, with a search for lower electronic states, 3 runs (156 atoms): 71 to 871 s each on 16 vCPUs (AMD EPYC, Intel Xeon).", "a search for a fragment's poses with the learned potential PET-MAD (159 atoms): 2,742 s on 16 vCPUs (AMD EPYC).", "a search for a step's saddles with the learned potential PET-MAD, 2 runs (159 to 171 atoms): 7,755 to 10,193 s each on 16 vCPUs (AMD EPYC, Intel Xeon).", "a search for a fragment's poses among spectators with the learned potential PET-MAD (171 atoms): 1,617 s on 16 vCPUs (Intel Xeon).", "rev-vdW-DF2 search for a saddle and its ends in our DFT code, with the learned potential PET-MAD choosing the steps (171 atoms): 18,908 s on 16 vCPUs (Intel Xeon).", "r²SCAN+rVV10 single point on a slab in our DFT code, with a search for lower electronic states (156 atoms): 331 s on 16 vCPUs (AMD EPYC).", "optB88-vdW single point on a slab in our DFT code, with a search for lower electronic states (156 atoms): 120 s on 16 vCPUs (AMD EPYC).", "RPBE single point on a slab in our DFT code, with a search for lower electronic states (156 atoms): 96 s on 16 vCPUs (AMD EPYC).", "rev-vdW-DF2 relaxation of a held top in our DFT code, with the learned potential PET-MAD choosing the steps (171 atoms): 729 s on 16 vCPUs (Intel Xeon).", "rev-vdW-DF2 single point on a slab in our DFT code, with a search for lower electronic states (171 atoms): 1,124 s on 32 vCPUs (Intel Xeon).", "r²SCAN+rVV10 single point on a slab in our DFT code, with a search for lower electronic states (171 atoms): 1,141 s on 32 vCPUs (AMD EPYC).", "optB88-vdW single point on a slab in our DFT code, with a search for lower electronic states (171 atoms): 844 s on 32 vCPUs (Intel Xeon).", "RPBE single point on a slab in our DFT code, with a search for lower electronic states (171 atoms): 680 s on 32 vCPUs (AMD EPYC).", "rev-vdW-DF2 force constants of an adsorbate by finite differences in our DFT code, 3 runs (171 atoms): 3,344 to 9,220 s each on 16 vCPUs (Intel Xeon)."]}